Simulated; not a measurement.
{"formula": "TbAuSn", "space_group": "P6_3mc", "property": "band gap", "method": {"name": "HSE06, without phonons or spin–orbit coupling", "program": "our DFT code", "known_error": "In our tests HSE06 closed several narrow gaps, of up to 0.3 eV, and an optical one of 0.75 eV. A zero can also be false where the real crystal has a lower symmetry."}, "notes": ["The remaining notes are on the crystal's structure and ground state.", "A real form can lie above another if it is made at high pressure or temperature. DFT can also misrank two forms, as r²SCAN puts rutile above anatase, and hcp Co above bcc.", "Tb is calculated as trivalent, with its 4f electrons held in the core, so their moment and levels are left out. Its PAW file is pslibrary's, regenerated with an added f projector that was set by agreement with VASP.", "The ground state's values with spin–orbit coupling are our DFT code's without it, plus the changes that VASP finds in r²SCAN, since our DFT code can't add it with our PAW files that hold 4f electrons in the core."], "structure": {"cell": {"a": 4.673, "c": 7.479}, "sites": [["Tb", "2a", 0, 0, 0], ["Au", "2b", "1/3", "2/3", 0.1701], ["Sn", "2b", "1/3", "2/3", 0.7741]], "relaxed_in": "r²SCAN", "starting_structure": "a calculated one from the Materials Project"}, "values": {"band_gap_eV": 0.0}, "ground_state": {"method": "r²SCAN", "program": "our DFT code", "energy_above_hull_meV_per_atom": 52, "band_gap_eV": 0.0, "band_gap_with_spin_orbit_eV": 0.0, "magnetic_order_without_4f_moments": "none"}, "notes_on_the_results": {"notes": ["The remaining notes are on the crystal's structure and ground state.", "The crystal lies 52 meV per atom above another structure of this formula, one built by analogy with a form of GdAuSn, in space group F-43m."]}, "run_times": {"this_property": ["Our DFT code, HSE06 single point with band energies (6 atoms, 144 k-points, bands at 1 k-point): 34 s on 16 vCPUs (AMD EPYC)."]}}